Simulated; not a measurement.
{"formula": "Zr3Si", "space_group": "P4_2/n", "property": "lattice thermal conductivity", "of": {"temperature_K": 300}, "method": {"name": "the phonons' Boltzmann equation with three-phonon, four-phonon and isotope scattering but none by electrons, and wave-like tunnelling between branches, on forces from r²SCAN", "program": "The DFT code, phono3py 4.13 and FourPhonon 1.3, with our own scripts for the force constants", "known_error": "In our test on six metals, against the lattice's part in published calculations that have the electrons' scattering, three came within 15% and three were about 2 to 4 times too high, and four carbides and nitrides that we checked for their high values were 4 to 9 times too high."}, "notes": ["The conductivity is a mean over directions, for the perfect lattice as it is at 0 K, whether or not that survives to this temperature.", "The force constants were fitted to the forces in 46 randomly displaced supercells, without the long-range forces of Born charges, which need a gap.", "In r²SCAN the crystal has no gap, or one of under 0.1 eV. Heat that electrons carry, which is most of a good metal's, is left out, and so is their scattering of phonons. In our test, InAs, InSb and black phosphorus, whose calculated gaps are under 0.1 eV, came within 13% of their measured conductivities. Cu, TiC and θ-TaN came within 15% of the lattice's part in published calculations that have that scattering, but W was 4 times as high. Al was about 2 to 3.5 times as high as published even without it. TiN, HfN, TaC and NbC, which were checked for their high values, were 4 to 9 times as high as published lattice parts.", "The strongest bonds set the cubic forces' share, which says little of a loosely held atom.", "The carriers' medians are weighted by the heat that each mode carries, and that of the free path needn't be the product of the other two. These medians follow whichever modes still carry the heat, so more scattering can raise them.", "Branches are counted from the lowest at each wavevector.", "The phonons' mesh has 225 wavevectors, and a listed mode's share of the heat is that of all its equivalent wavevectors together. The modes nearest Γ also stand for the longer waves that the mesh misses, so their shares, and those of the lowest frequencies, depend on the mesh.", "Tunnelling between branches is in the conductivity, and is left out of the shares of the heat and of the medians.", "The grains' walls are taken to scatter every phonon. The values by axis within one grain have the bulk crystal's tunnelling.", "An element's sites are numbered in the order in which the structure lists them.", "The heat capacity and the diffusivity too are the vibrations' alone.", "The supercells' electrons are smeared by 0.2 eV, which weakens any anomaly that comes from the Fermi surface.", "Wavevectors q are in the reciprocal axes of the conventional cell."], "caution": "Some of these results are doubtful; see the notes after them.", "structure": {"origin_choice": 2, "cell": {"a": 11.025, "c": 5.444}, "sites": [["Zr", "8g", 0.0338, 0.5707, 0.2403], ["Zr", "8g", 0.1121, 0.2223, 0.0275], ["Zr", "8g", 0.1417, 0.6678, 0.7178], ["Si", "8g", 0.0448, 0.2077, 0.5374]], "relaxed_in": "r²SCAN", "starting_structure": "a calculated one from the Materials Project"}, "values": {"conductivity_W_per_m_K": 5.6, "conductivity_by_axis_W_per_m_K": {"a": 5.2, "b": 5.2, "c": 6.4}, "isotopically_pure_conductivity_W_per_m_K": 5.8, "conductivity_in_100_nm_grains_W_per_m_K": 3.4, "conductivity_by_axis_within_one_100_nm_grain_W_per_m_K": {"a": 3.0, "b": 3.0, "c": 4.2}, "frequency_below_which_heat_is_carried_in_100_nm_grains_cm-1": {"50%": 70, "90%": 119}, "percent_of_heat_by_the_lowest_three_branches_in_100_nm_grains": 49, "lattice_thermal_diffusivity_mm2_per_s": 3.0, "isochoric_heat_capacity_MJ_per_m3_K": 1.86, "heat_carriers": {"median_free_path_nm": 55, "median_speed_km_per_s": 2.9, "median_lifetime_ps": 20, "percent_of_heat_capacity_that_carries_half_the_heat": 0.81}, "frequency_below_which_heat_is_carried_cm-1": {"50%": 59, "90%": 104}, "percent_of_heat_by_frequency_cm-1": {"0 to 20": 4, "20 to 40": 22, "40 to 60": 28, "60 to 80": 22, "80 to 100": 12, "100 to 120": 6, "120 to 140": 3, "over 140": 3}, "percent_of_heat_by_branch": {"1": 17, "2": 19, "3": 26, "4": 5, "5": 7, "6": 6, "7 to 96": 21}, "modes_that_carry_the_most_heat": [{"branch": 3, "at": "q = (1/5, 0, 0)", "equivalent_wavevectors": 4, "frequency_cm-1": 34, "speed_km_per_s": 5.5, "lifetime_ps": 57, "percent_of_heat": 6.2}, {"branch": 3, "at": "q = (1/5, 0, 1/9)", "equivalent_wavevectors": 8, "frequency_cm-1": 50, "speed_km_per_s": 5.2, "lifetime_ps": 28, "percent_of_heat": 5.1}, {"branch": 3, "at": "q = (1/5, 1/5, 0)", "equivalent_wavevectors": 4, "frequency_cm-1": 49, "speed_km_per_s": 5.5, "lifetime_ps": 38, "percent_of_heat": 3.6}, {"branch": 3, "at": "q = (1/5, 1/5, 1/9)", "equivalent_wavevectors": 8, "frequency_cm-1": 59, "speed_km_per_s": 4.9, "lifetime_ps": 23, "percent_of_heat": 3.2}, {"branch": 3, "at": "q = (0, 0, 1/9)", "equivalent_wavevectors": 2, "frequency_cm-1": 39, "speed_km_per_s": 5.5, "lifetime_ps": 44, "percent_of_heat": 2.8}, {"branch": 2, "at": "q = (1/5, 0, 0)", "equivalent_wavevectors": 4, "frequency_cm-1": 20, "speed_km_per_s": 3.3, "lifetime_ps": 58, "percent_of_heat": 2.2}, {"branch": 5, "at": "q = (2/5, 0, 1/9)", "equivalent_wavevectors": 8, "frequency_cm-1": 74, "speed_km_per_s": 4.3, "lifetime_ps": 22, "percent_of_heat": 2.1}, {"branch": 2, "at": "q = (1/5, 0, 1/9)", "equivalent_wavevectors": 8, "frequency_cm-1": 29, "speed_km_per_s": 3.1, "lifetime_ps": 31, "percent_of_heat": 2.0}], "heat_capacity_weighted_anharmonic_linewidth_percent_of_frequency": 0.66, "cubic_forces_at_classical_thermal_displacements_percent_of_harmonic": 14, "four_phonon_percent_of_heat_carrying_phonons_scattering": 6, "tunnelling_percent_of_conductivity": 4}, "ground_state": {"method": "r²SCAN", "program": "dft", "energy_above_hull_meV_per_atom": 24, "magnetic_order": "none"}, "notes_on_the_results": {"notes": ["Its phonons live so long that scattering by electrons, which is left out, may well dominate. So the conductivity may be several times too high, and fall too fast with temperature.", "The conductivity would be 7% higher without four-phonon scattering, and 1% lower in the relaxation-time approximation.", "Our own correction for the longest sound waves, which phono3py's mesh samples poorly, gives 13% of the conductivity.", "Tunnelling isn't calculated again for the mean values without four-phonon scattering, with one isotope of each element and in grains, but is held at 0.22 W/(m K).", "By the fitted force constants, the lowest optical mode at Γ is 71 cm⁻¹, moving the atoms mostly perpendicular to c, with 96% of its kinetic energy on Zr (60% on Zr1 and 28% on Zr3); and the lowest mode of the waves that double the cell, at X, is 44 cm⁻¹, moving the atoms mostly along c, with 92% of its kinetic energy on Zr (34% on Zr3 and 30% on Zr1).", "A separate calculation of its harmonic spectrum, by frozen waves, found no imaginary mode at its own wavevectors."]}, "run_times": {"this_property": ["Drawing of randomly displaced supercells: 2 s on 4 vCPUs (AMD EPYC).", "r²SCAN single point, 50 runs: from 40 s (96 atoms, 2×2×2 k-mesh) to 5.8 min (96 atoms, 36 k-points) on 16 vCPUs, summing to 1.8 h.", "phono3py and FourPhonon, phonon Boltzmann transport with three-phonon scattering and randomly sampled four-phonon processes, after a fit of force constants to given forces (32 atoms, 225 three-phonon q-points): 12 min on 16 vCPUs (Intel Xeon).", "Together these used 32 vCPU-hours."]}}